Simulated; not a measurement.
{"series": "Guests put into the same voids of amorphous Mo₂C, in which only the guest changes", "guest": "Re", "host": "amorphous Mo₂C", "what": "One extra Re atom, put in turn into each cell's roomiest void and the roomiest that lies 4.5 Å or more from that, and the lowest way that was found out of the place in which it comes to rest. That can be the site of a host atom, which it has pushed away. These are single hops, often uphill or with neighbours moving too, and not a path across the film.", "method": "Plane-wave PAW DFT in our DFT code, in neutral cells at the host's own lattice, with a Gaussian smearing of 0.1 eV and no vibrational terms. r²SCAN relaxed the atoms to about 0.025 eV/Å, and ran climbing-image elastic bands to 0.06, at the one k-point (¼, ¼, ¼) and without the program's default test that a top has only one unstable direction. Its energies are single points with a search for lower electronic states, on a shifted 2×2×2 mesh, with a smooth cutoff centred on 510 eV, and are extrapolated to no smearing. PBEsol and RPBE have the same structures, scaled to the host's volume in that functional, with no relaxation or search of their own, so a very low barrier can come out negative. They start from r²SCAN's state, or for a foreign guest from V to Ni afresh, with a moment on it.", "search": "The learned potential PET-MAD-S 1.6 let the guest fall, up to six times, to any lower state that it found within 2 Å or behind a barrier under 0.3 eV. It then pulled it in up to 16 directions until it rested in a well 2 Å or more away, and relaxed up to six of those paths. r²SCAN ran up to four of the lowest. From r²SCAN's start, another learned potential then made bands to up to 32 points around the guest, and r²SCAN ran up to three of the lowest. Where r²SCAN met a lower start, both searches proposed again from there, for up to six rounds in all. r²SCAN's lowest band from the last start that moves the guest 1.8 Å or more is given, with any that ends in a well preferred.", "definitions": "The solution energy is the cell's with the guest, less the host's and that of an atom of the guest's element. Where the host relaxed to a lower state once the guest was taken out, that state is the reference (host_settled_by_eV). The barrier is the path's top over its start, and the top over the element is the sum of those two. Any settling of the glass along the path counts in its top and end. An element's reference is its crystal, relaxed in each functional: hexagonal close-packed Re. A rate is (kT/h) exp(−barrier/kT), with that prefactor assumed, for a guest that is already at the start. It ignores the hop back, and so is no rate of diffusion. Neighbours lie within 0.45 Å of the sum of the two covalent radii. Charges and volumes are Bader's, and are null where the program warned of unstable basins at or beside the guest, and for Be, whose charges proved erratic. Moments are Hirshfeld's, and in a host that is otherwise no magnet a small one on the cell alone may be an artefact. atoms_near lists those within 3.6 Å of the guest, by their x, y and z from it in Å. band is at the one k-point, and gives each image's distance of the guest from its start in Å, and its energy in eV. Of the other bands, an unfinished one was usually stopped as too high, so its top is no saddle, and one to no well ends under 0.05 eV below its top. band's_warnings are the program's own codes. estimated_change_at_a_relaxed_volume_eV comes from the pressures and the bulk modulus, and isn't included in any value.", "lab_check": "This missed its check. It rests on three loose measurements of Cu's activation energy, with a mark of 25% on average. The last probably includes the energy of solution, and our mean top over the element is 58% under it. We found no value that we could use for amorphous Ta–N, Ta–Si–N, Ti–Si–N, W–N or a carbide. In 32 scored cases in metallic glasses the same barrier was on average 53% off, and too low in all. So these single hops' barriers and rates shouldn't be taken for those of long-range diffusion. No solution energy was checked.", "known_errors": "Sites differ, so in nitrides and carbides a case's mean solution energy has a standard error of about 0.24 eV (34% of its typical size), and its mean barrier one of 0.23 eV (18%). In other hosts those are 0.16 eV (26%) and 0.18 eV (16%). A missed path leaves a barrier too high, and a missed site leaves a solution energy too high and usually its barrier too low. A settling of the glass that no run exposed counts as binding, and leaves a solution energy too low. The later rounds of the search lowered the first round's top by over 0.1 eV in 161 of 791 voids. In 5% of hops the motion across the top is chiefly the host's, so the barrier of the guest's own step may differ. In 15 cases, a search twice as hard from another seed moved 90 solution energies by a mean of 0.24 eV (31% of their mean size): 22 down and 14 up by over 0.1 eV, and at worst by 2.0. It moved 88 barriers by a mean of 0.29 eV (22% of their mean size): 22 down and 24 up by over 0.1 eV, and at worst by 2.5. It moved those 15 cases' mean barriers by a mean of 0.16 eV (12% of their mean size). Going from the one k-point to the mesh moved 1309 barriers of voids and vacancies by a mean of 0.05 eV (5% of their mean size), and a 3×3×3 mesh then moved 16 voids' barriers by a mean of 0.02 eV (1% of their mean size). VASP's r²SCAN, on the same structures, differed from 23 barriers by a mean of 0.005 eV (0.5% of their mean size). The test of a top's order left 13 voids' barriers unchanged, 12 of them in metallic glasses. Three more, in trial cells of nitrides, gave no comparison, as the repeat found a lower start. No larger cell was tried.", "the_host": {"cells": "3 periodic cells with no surface, chosen from four or five for a low energy and no strong Bragg peak, though so small a cell can be partly ordered or demixed. Learned potentials quenched them from the melt (NEP89, under 1 GPa, at about 40 and 200 K/ps). The learned PET-MAD-S 1.6 annealed each briefly and kept whichever of 470 or more local disturbances, swaps of unlike atoms among them, lowered it, and r²SCAN relaxed it to about zero stress. Such a glass can still settle further, and a deposited film can be more porous, less pure or crystalline.", "atoms_in_a_cell": {"C": 36, "Mo": 72}, "in_r²SCAN_without_spin": {"density_g_cm3": 9.02, "one_cell's_rough_bulk_modulus_GPa": 280, "states_at_the_Fermi_level_per_eV_and_atom": 0.53, "mean_Bader_charges_e": {"C": -1.48, "Mo": 0.74}}}, "over_the_voids": {"solution_energy_eV": {"count": 6, "mean": {"r²SCAN": 1.27, "PBEsol": 1.21, "RPBE": 1.26}, "r²SCAN's_range": [2.55], "r²SCAN's_standard_error": 0.28, "methods'_agreement_beyond_0.05_eV": {"on_each_member's_sign": {"agree": 6, "disagree": 0}, "on_each_pair's_order": {"agree": 13, "disagree": 0, "too_close_to_tell": 2}}}, "barrier_eV": {"count": 6, "mean": {"r²SCAN": 2.09, "PBEsol": 2.17, "RPBE": 1.97}, "r²SCAN's_range": [0.94, 3.21], "r²SCAN's_standard_error": 0.33, "methods'_agreement_beyond_0.05_eV": {"on_each_member's_sign": {"agree": 6, "disagree": 0}, "on_each_pair's_order": {"agree": 15, "disagree": 0}}}, "top_over_the_element_eV": {"count": 6, "mean": {"r²SCAN": 3.37, "PBEsol": 3.37, "RPBE": 3.23}, "r²SCAN's_range": [2.7, 3.99], "r²SCAN's_standard_error": 0.17, "methods'_agreement_beyond_0.05_eV": {"on_each_member's_sign": {"agree": 6, "disagree": 0}, "on_each_pair's_order": {"agree": 12, "disagree": 1, "too_close_to_tell": 2}}}}, "voids": [{"cell": 1, "took_the_site_of_a_host_atom": "C", "doubts": ["Some of these results are doubtful; see the notes after them."], "solution_energy_eV": {"r²SCAN": 0.78, "PBEsol": 0.85, "RPBE": 0.82}, "barrier_eV": {"r²SCAN": 3.21, "PBEsol": 3.42, "RPBE": 3.14}, "top_over_the_element_eV": {"r²SCAN": 3.99, "PBEsol": 4.27, "RPBE": 3.95}, "end_over_start_eV": {"r²SCAN": 0.98, "PBEsol": 0.99, "RPBE": 0.9}, "log10_of_the_hop's_rate_per_s": {"100 °C": {"r²SCAN": -30.5, "PBEsol": -33.3, "RPBE": -29.5, "spread": 3.8}, "400 °C": {"r²SCAN": -10.9, "PBEsol": -12.4, "RPBE": -10.3, "spread": 2.1}}, "in_r²SCAN": {"start's_distance_from_the_void_Å": 1.5, "at_the_start": {"neighbours": {"C": {"count": 2, "shortest_Å": 1.99, "mean_Å": 2.13}, "Mo": {"count": 9, "shortest_Å": 2.58, "mean_Å": 2.72}}, "charge_e": -0.18, "volume_Å³": 16.1, "moment_μB": 0.0, "atoms_near": "C 1.20 -1.34 -0.84; C -0.18 2.07 0.90; Mo -1.84 0.82 1.61; Mo 1.14 0.73 2.20; Mo -0.81 2.16 -1.17; Mo 0.71 -0.19 -2.56; Mo 1.18 -2.15 1.11; Mo -2.29 -0.42 -1.34; Mo -1.68 -1.88 1.07; Mo 2.85 0.11 -0.50; Mo -0.36 -2.73 -1.35; C -3.33 -0.49 0.44; C 0.14 1.83 -2.92; C -1.60 -0.82 3.00"}, "host_atoms_displaced_over_1_Å_at_the_start": {"C": 1}, "rise_in_the_cell's_pressure_on_insertion_GPa": 3.45, "estimated_change_at_a_relaxed_volume_eV": {"solution_energy": -0.18, "barrier": -0.16}, "at_the_top": {"neighbours": {"C": {"count": 1, "shortest_Å": 1.94, "mean_Å": 1.94}, "Mo": {"count": 9, "shortest_Å": 2.31, "mean_Å": 2.87}}, "charge_e": -0.23, "volume_Å³": 17.9, "moment_μB": 0.0, "atoms_near": "C -1.58 0.09 -1.12; Mo 0.53 -2.24 -0.07; Mo 0.21 1.76 1.58; Mo 2.03 0.91 -1.19; Mo -0.32 0.66 -2.72; Mo -2.50 -1.33 0.34; Mo -2.57 1.38 0.85; Mo 2.47 0.35 1.94; C -1.15 2.95 0.31; Mo -1.36 -2.05 -2.10; C -2.48 -0.17 2.33; Mo -1.10 -1.50 2.95; Mo 3.05 -1.70 -0.23; C 2.76 -0.77 -2.14"}, "moving_most_across_the_top": "Mo, 3.9 Å from the guest", "at_the_end": {"neighbours": {"C": {"count": 2, "shortest_Å": 2.23, "mean_Å": 2.27}, "Mo": {"count": 10, "shortest_Å": 2.37, "mean_Å": 2.9}}, "charge_e": -0.05, "volume_Å³": 16.5, "moment_μB": 0.0}, "jump_Å": 2.12, "neighbours_left_behind": 5, "other_atoms_that_moved_over_1_Å": ["C 1.5", "Mo 1.4", "Mo 1.1", "C 1.1"], "band": [[0.0, 0.0], [0.6, 0.76], [0.6, 0.82], [0.8, 2.52], [1.3, 2.73], [1.3, 3.12], [1.4, 2.49], [1.8, 0.91], [1.9, 0.52], [2.0, 1.22], [2.1, 1.08]], "band's_warnings": ["neb_end_point"], "other_bands'_tops_eV": ["3.31 (unfinished)", "3.85 (unfinished)", "3.97 (unfinished)", "4.28 (unfinished)"], "moved_with_spin": false, "rise_in_the_cell's_pressure_from_start_to_top_GPa": 1.27}, "notes_on_the_results": {"doubts": ["The motion across the top is chiefly that of other atoms, so the barrier of the hopping atom's own step may differ."]}}, {"cell": 1, "solution_energy_eV": {"r²SCAN": 0.93, "PBEsol": 0.91, "RPBE": 0.95}, "barrier_eV": {"r²SCAN": 2.29, "PBEsol": 2.32, "RPBE": 2.07}, "top_over_the_element_eV": {"r²SCAN": 3.23, "PBEsol": 3.23, "RPBE": 3.02}, "end_over_start_eV": {"r²SCAN": 1.39, "PBEsol": 1.41, "RPBE": 1.23}, "log10_of_the_hop's_rate_per_s": {"100 °C": {"r²SCAN": -18.1, "PBEsol": -18.5, "RPBE": -15.0, "spread": 3.5}, "400 °C": {"r²SCAN": -4.0, "PBEsol": -4.2, "RPBE": -2.3, "spread": 1.9}}, "in_r²SCAN": {"start's_distance_from_the_void_Å": 0.5, "at_the_start": {"neighbours": {"C": {"count": 2, "shortest_Å": 2.05, "mean_Å": 2.19}, "Mo": {"count": 10, "shortest_Å": 2.56, "mean_Å": 2.79}}, "charge_e": -0.04, "volume_Å³": 15.7, "moment_μB": 0.0, "atoms_near": "C -0.19 2.03 -0.27; C 0.92 -2.00 -0.79; Mo 0.92 0.00 2.39; Mo 2.20 -0.25 -1.32; Mo -1.21 -2.36 0.16; Mo -2.28 1.36 -0.43; Mo -0.40 -1.49 -2.29; Mo -1.90 -0.22 2.01; Mo 0.17 1.62 -2.27; C -0.29 -1.77 2.15; Mo 1.80 2.16 0.38; Mo 1.66 -2.34 1.16; Mo -0.80 2.52 1.67; C -2.92 -1.40 0.47"}, "host_atoms_displaced_over_1_Å_at_the_start": {"C": 1}, "rise_in_the_cell's_pressure_on_insertion_GPa": 2.97, "estimated_change_at_a_relaxed_volume_eV": {"solution_energy": -0.13, "barrier": -0.12}, "at_the_top": {"neighbours": {"C": {"count": 3, "shortest_Å": 2.07, "mean_Å": 2.14}, "Mo": {"count": 10, "shortest_Å": 2.61, "mean_Å": 2.93}}, "charge_e": 0.32, "volume_Å³": 15.7, "moment_μB": 0.0, "atoms_near": "C 1.89 0.78 0.34; C -2.07 0.48 -0.19; C -0.87 -1.91 0.66; Mo -0.01 -0.79 2.49; Mo -1.56 -1.67 -1.37; Mo -0.99 2.56 0.16; Mo 2.03 1.03 -1.74; Mo 1.01 1.83 1.99; Mo 0.99 -2.73 0.48; Mo -0.09 0.00 -3.00; Mo -2.53 -0.92 1.41; Mo 1.54 -2.07 -1.82; Mo 2.63 -0.49 2.01; Mo -2.57 1.40 -2.03; Mo -1.87 1.49 2.65"}, "moving_most_across_the_top": "Mo, 2.8 Å from the guest", "at_the_end": {"neighbours": {"C": {"count": 3, "shortest_Å": 2.04, "mean_Å": 2.08}, "Mo": {"count": 11, "shortest_Å": 2.75, "mean_Å": 3.01}}, "charge_e": 0.45, "volume_Å³": 15.7, "moment_μB": 0.0}, "jump_Å": 2.22, "neighbours_left_behind": 5, "other_atoms_that_moved_over_1_Å": ["Mo 2.4", "Mo 2.2", "Mo 1.6", "C 1.2"], "band": [[0.0, 0.0], [0.7, 0.21], [1.1, 1.13], [1.1, 1.5], [1.2, 1.89], [1.3, 1.85], [1.4, 1.81], [1.6, 2.03], [2.0, 2.21], [2.1, 1.8], [2.2, 1.4]], "other_bands'_tops_eV": ["2.39 (unfinished)", "2.78 (unfinished)", "3.11 (unfinished)", "4.52 (unfinished)", "4.96 (unfinished)"], "moved_with_spin": false, "rise_in_the_cell's_pressure_from_start_to_top_GPa": 1.12}}, {"cell": 2, "took_the_site_of_a_host_atom": "Mo", "solution_energy_eV": {"r²SCAN": 1.48, "PBEsol": 1.58, "RPBE": 1.49}, "barrier_eV": {"r²SCAN": 1.99, "PBEsol": 1.9, "RPBE": 1.73}, "top_over_the_element_eV": {"r²SCAN": 3.48, "PBEsol": 3.48, "RPBE": 3.22}, "end_over_start_eV": {"r²SCAN": 1.02, "PBEsol": 0.45, "RPBE": 0.77}, "log10_of_the_hop's_rate_per_s": {"100 °C": {"r²SCAN": -14.0, "PBEsol": -12.7, "RPBE": -10.5, "spread": 3.5}, "400 °C": {"r²SCAN": -1.8, "PBEsol": -1.0, "RPBE": 0.2, "spread": 2.0}}, "in_r²SCAN": {"start's_distance_from_the_void_Å": 1.9, "at_the_start": {"neighbours": {"C": {"count": 2, "shortest_Å": 2.14, "mean_Å": 2.25}, "Mo": {"count": 9, "shortest_Å": 2.48, "mean_Å": 2.69}}, "charge_e": -0.32, "volume_Å³": 16.1, "moment_μB": 0.0, "atoms_near": "C -0.29 2.10 -0.24; C -0.24 0.05 -2.35; Mo -0.33 -0.15 2.46; Mo 1.71 1.37 -1.22; Mo -2.00 1.08 -1.31; Mo 2.44 -0.42 0.95; Mo -2.34 -1.11 0.65; Mo 0.66 -2.60 0.68; Mo -1.27 -1.75 -1.77; Mo 1.58 -1.27 -1.95; Mo 1.16 2.40 1.25; C 0.18 -3.02 -1.27; C -2.31 0.32 2.49; C 0.36 1.73 3.07"}, "host_atoms_displaced_over_1_Å_at_the_start": {"Mo": 2}, "rise_in_the_cell's_pressure_on_insertion_GPa": 3.91, "estimated_change_at_a_relaxed_volume_eV": {"solution_energy": -0.22, "barrier": -0.11}, "at_the_top": {"neighbours": {"Mo": {"count": 9, "shortest_Å": 2.43, "mean_Å": 2.8}}, "charge_e": -0.63, "volume_Å³": 19.3, "moment_μB": 0.0, "atoms_near": "Mo -1.02 0.58 2.13; Mo 0.98 -2.23 -0.37; Mo 2.52 0.13 0.32; Mo -2.44 -0.62 -0.46; Mo 1.18 1.73 -1.66; Mo -0.94 -1.18 -2.62; C -0.27 2.90 -0.86; Mo -1.68 1.63 -1.94; Mo -1.19 -2.34 1.58; C -0.03 0.66 -3.18; Mo 1.19 3.07 0.66; C 0.33 2.43 2.41; Mo 0.94 -0.97 3.25; C 0.32 -2.72 -2.32"}, "moving_most_across_the_top": "Mo, 2.7 Å from the guest", "at_the_end": {"neighbours": {"C": {"count": 2, "shortest_Å": 2.23, "mean_Å": 2.3}, "Mo": {"count": 9, "shortest_Å": 2.43, "mean_Å": 2.77}}, "charge_e": -0.39, "volume_Å³": 17.2, "moment_μB": 0.0}, "jump_Å": 2.28, "neighbours_left_behind": 6, "other_atoms_that_moved_over_1_Å": ["Mo 2.0", "C 1.3", "Mo 1.3", "Mo 1.2"], "band": [[0.0, 0.0], [0.1, 0.16], [0.2, 0.67], [0.6, 1.14], [1.1, 1.88], [1.2, 1.55], [1.2, 1.29], [1.6, 1.51], [2.3, 0.91], [2.3, 0.91], [2.3, 0.77]], "other_bands'_tops_eV": ["3.27 (unfinished)", "3.33 (unfinished)", "3.42 (unfinished)"], "moved_with_spin": false, "rise_in_the_cell's_pressure_from_start_to_top_GPa": 0.84}}, {"cell": 2, "solution_energy_eV": {"r²SCAN": 2.55, "PBEsol": 2.55, "RPBE": 2.45}, "barrier_eV": {"r²SCAN": 0.94, "PBEsol": 1.01, "RPBE": 0.94}, "top_over_the_element_eV": {"r²SCAN": 3.49, "PBEsol": 3.55, "RPBE": 3.39}, "end_over_start_eV": {"r²SCAN": -0.29, "PBEsol": -0.26, "RPBE": -0.26}, "log10_of_the_hop's_rate_per_s": {"100 °C": {"r²SCAN": 0.2, "PBEsol": -0.7, "RPBE": 0.2, "spread": 0.9}, "400 °C": {"r²SCAN": 6.1, "PBEsol": 5.6, "RPBE": 6.1, "spread": 0.5}}, "in_r²SCAN": {"start's_distance_from_the_void_Å": 2.6, "at_the_start": {"neighbours": {"C": {"count": 3, "shortest_Å": 2.05, "mean_Å": 2.24}, "Mo": {"count": 10, "shortest_Å": 2.45, "mean_Å": 2.81}}, "charge_e": 0.2, "volume_Å³": 14.7, "moment_μB": 0.0, "atoms_near": "C -1.00 0.50 -1.72; C 1.77 -0.59 -1.00; Mo -1.33 0.98 1.81; Mo 0.55 -2.38 -0.41; Mo 1.70 1.68 0.90; C -0.18 2.49 0.57; Mo 0.01 2.33 -1.49; Mo 0.51 -0.53 -2.73; C 1.16 -2.04 1.67; Mo -2.02 -1.38 -1.60; Mo -2.68 1.10 -0.71; Mo 2.73 -1.05 0.80; Mo 0.87 -0.11 2.91; Mo -0.93 -2.14 2.02; C -1.62 -2.73 -0.12; C -2.57 -0.92 2.18"}, "host_atoms_displaced_over_1_Å_at_the_start": {"Mo": 1}, "rise_in_the_cell's_pressure_on_insertion_GPa": 3.87, "estimated_change_at_a_relaxed_volume_eV": {"solution_energy": -0.22, "barrier": -0.02}, "at_the_top": {"neighbours": {"C": {"count": 3, "shortest_Å": 1.98, "mean_Å": 2.07}, "Mo": {"count": 9, "shortest_Å": 2.45, "mean_Å": 2.82}}, "charge_e": 0.31, "volume_Å³": 14.6, "moment_μB": 0.0}, "moving_most_across_the_top": "Mo, 2.4 Å from the guest", "at_the_end": {"neighbours": {"C": {"count": 4, "shortest_Å": 2.0, "mean_Å": 2.3}, "Mo": {"count": 10, "shortest_Å": 2.54, "mean_Å": 2.88}}, "charge_e": 0.34, "volume_Å³": 14.8, "moment_μB": 0.0}, "jump_Å": 1.98, "neighbours_left_behind": 5, "other_atoms_that_moved_over_1_Å": ["Mo 1.8", "Mo 1.4", "Mo 1.2"], "band": [[0.0, 0.0], [0.3, 0.41], [0.8, 0.72], [1.1, 0.78], [1.3, 0.67], [1.4, 0.92], [1.5, 0.46], [1.6, 0.27], [1.6, 0.3], [1.8, 0.2], [2.0, -0.08]], "other_bands'_tops_eV": ["1.47 (unfinished)", "1.57 (unfinished)", "1.66 (unfinished)", "1.70 (unfinished)", "1.71 (unfinished)", "2.03 (unfinished)"], "moved_with_spin": false, "rise_in_the_cell's_pressure_from_start_to_top_GPa": 0.21}}, {"cell": 3, "solution_energy_eV": {"PBEsol": 0.48, "RPBE": 0.69}, "barrier_eV": {"PBEsol": 2.66, "RPBE": 2.55}, "top_over_the_element_eV": {"PBEsol": 3.14, "RPBE": 3.24}, "end_over_start_eV": {"PBEsol": 2.36, "RPBE": 2.25}, "log10_of_the_hop's_rate_per_s": {"100 °C": {"r²SCAN": -22.3, "PBEsol": -23.1, "RPBE": -21.6, "spread": 1.5}, "400 °C": {"r²SCAN": -6.4, "PBEsol": -6.8, "RPBE": -6.0, "spread": 0.8}}, "in_r²SCAN": {"start's_distance_from_the_void_Å": 0.2, "at_the_start": {"neighbours": {"C": {"count": 4, "shortest_Å": 2.03, "mean_Å": 2.12}, "Mo": {"count": 9, "shortest_Å": 2.6, "mean_Å": 2.81}}, "charge_e": 0.53, "volume_Å³": 13.4, "moment_μB": 0.0, "atoms_near": "C 0.71 1.64 0.95; C -1.33 -0.10 1.54; C 1.65 -0.77 -1.15; C -1.32 -1.58 -0.95; Mo -0.64 -0.02 -2.52; Mo 2.06 -1.24 1.02; Mo 1.32 2.04 -1.01; Mo -0.92 -2.15 1.45; Mo -2.75 -0.41 -0.05; Mo 0.41 0.47 2.76; Mo 0.49 -2.55 -1.14; Mo -1.48 2.01 1.37; C -0.42 2.00 -2.27; Mo -2.44 1.94 -1.39"}, "host_atoms_displaced_over_1_Å_at_the_start": {}, "rise_in_the_cell's_pressure_on_insertion_GPa": 2.41, "estimated_change_at_a_relaxed_volume_eV": {"solution_energy": -0.08, "barrier": 0.0}, "at_the_top": {"neighbours": {"C": {"count": 1, "shortest_Å": 2.05, "mean_Å": 2.05}, "Mo": {"count": 8, "shortest_Å": 2.44, "mean_Å": 2.69}}, "charge_e": -0.31, "volume_Å³": 17.5, "moment_μB": 0.0, "atoms_near": "C -0.46 1.25 -1.56; Mo -0.29 -0.67 2.32; Mo 1.36 -2.06 -0.41; Mo -1.65 -1.99 -0.29; Mo 1.71 1.65 -1.13; Mo -0.90 2.58 0.02; Mo -0.64 -0.58 -2.62; Mo 2.45 0.19 1.29; C 2.14 -0.35 -1.95; C -1.24 1.99 1.87; Mo -2.68 0.62 -1.41; C 1.56 -0.53 3.04; C -3.40 -1.00 -0.05; C -0.26 -3.56 0.26"}, "moving_most_across_the_top": "the guest", "at_the_end": {"neighbours": {"C": {"count": 2, "shortest_Å": 2.0, "mean_Å": 2.14}, "Mo": {"count": 8, "shortest_Å": 2.49, "mean_Å": 2.7}}, "charge_e": -0.22, "volume_Å³": 16.8, "moment_μB": 0.0}, "jump_Å": 2.66, "neighbours_left_behind": 8, "other_atoms_that_moved_over_1_Å": ["C 2.0", "C 1.7"], "band": [[0.0, 0.0], [0.0, 0.42], [0.2, 0.4], [0.8, 1.5], [1.5, 1.45], [1.7, 1.51], [1.8, 1.25], [2.0, 1.96], [2.4, 2.5], [2.6, 2.37], [2.7, 2.17]], "other_bands'_tops_eV": ["2.57", "2.93 (unfinished)", "3.33 (unfinished)", "3.33 (unfinished)", "3.14 (unfinished)"], "moved_with_spin": false, "rise_in_the_cell's_pressure_from_start_to_top_GPa": 0.02}}, {"cell": 3, "took_the_site_of_a_host_atom": "Mo", "solution_energy_eV": {"r²SCAN": 1.21, "PBEsol": 0.87, "RPBE": 1.18}, "barrier_eV": {"r²SCAN": 1.5, "PBEsol": 1.71, "RPBE": 1.38}, "top_over_the_element_eV": {"r²SCAN": 2.7, "PBEsol": 2.58, "RPBE": 2.56}, "end_over_start_eV": {"r²SCAN": 0.5, "PBEsol": 0.69, "RPBE": 0.53}, "log10_of_the_hop's_rate_per_s": {"100 °C": {"r²SCAN": -7.3, "PBEsol": -10.2, "RPBE": -5.8, "spread": 4.4}, "400 °C": {"r²SCAN": 1.9, "PBEsol": 0.3, "RPBE": 2.8, "spread": 2.5}}, "in_r²SCAN": {"start's_distance_from_the_void_Å": 2.1, "at_the_start": {"neighbours": {"C": {"count": 2, "shortest_Å": 2.24, "mean_Å": 2.26}, "Mo": {"count": 12, "shortest_Å": 2.64, "mean_Å": 2.98}}, "charge_e": -0.06, "volume_Å³": 17.4, "moment_μB": 0.0}, "host_atoms_displaced_over_1_Å_at_the_start": {"Mo": 2}, "rise_in_the_cell's_pressure_on_insertion_GPa": 1.68, "estimated_change_at_a_relaxed_volume_eV": {"solution_energy": -0.04, "barrier": -0.13}, "at_the_top": {"neighbours": {"C": {"count": 1, "shortest_Å": 1.99, "mean_Å": 1.99}, "Mo": {"count": 11, "shortest_Å": 2.49, "mean_Å": 2.84}}, "charge_e": -0.42, "volume_Å³": 17.6, "moment_μB": 0.0, "atoms_near": "C -1.78 0.88 0.01; Mo -0.85 -2.29 0.49; Mo 0.99 0.76 -2.20; Mo 0.50 -0.29 2.57; Mo 1.70 -2.17 -0.34; Mo -0.94 2.29 1.29; Mo 1.71 2.21 0.75; Mo -2.39 -0.28 1.76; Mo -2.71 -0.75 -1.00; Mo -1.57 1.68 -1.91; Mo 2.90 -0.14 0.80; Mo -0.71 -1.74 -2.59; C 1.88 2.50 -1.43; C 0.81 1.82 2.92"}, "moving_most_across_the_top": "Mo, 6.6 Å from the guest", "at_the_end": {"neighbours": {"C": {"count": 2, "shortest_Å": 2.01, "mean_Å": 2.23}, "Mo": {"count": 11, "shortest_Å": 2.61, "mean_Å": 2.89}}, "charge_e": -0.1, "volume_Å³": 16.5, "moment_μB": 0.0}, "jump_Å": 2.27, "neighbours_left_behind": 6, "other_atoms_that_moved_over_1_Å": ["Mo 2.0", "Mo 1.9", "Mo 1.3", "C 1.2"], "band": [[0.0, 0.0], [0.3, 0.25], [0.9, 1.57], [1.6, 1.0], [1.6, 0.99], [1.7, 1.14], [1.7, 0.79], [1.8, 1.18], [1.8, 1.64], [2.2, 1.48], [2.3, 0.63]], "other_bands'_tops_eV": ["1.64", "4.94 (unfinished)", "5.38 (unfinished)"], "moved_with_spin": false, "rise_in_the_cell's_pressure_from_start_to_top_GPa": 1.74}}], "run_times": ["a search for paths on the learned potential PET-MAD-S 1.6 (109 atoms): 7,304 s on 16 vCPUs (Intel Xeon).", "r²SCAN relaxations and elastic bands in our DFT code, for a guest in a void, 14 runs (109 atoms): 46 to 118 s each on one H100.", "searches for saddles and their ends with a learned potential, and not DFT, 6 runs (109 atoms): 58 to 146 s each on one shared H100.", "searches for lower electronic states, and single points in r²SCAN, PBEsol and RPBE, in our DFT code, 8 runs (108 to 109 atoms): 29 to 110 s each on one H100.", "a search for paths on the learned potential PET-MAD-S 1.6, 2 runs (109 atoms): 1,689 to 2,362 s each on 4 vCPUs (AMD EPYC).", "r²SCAN relaxation of an element's crystal in our DFT code (2 atoms): 13 s on 8 vCPUs (AMD EPYC).", "PBEsol relaxation of an element's crystal in our DFT code (2 atoms): 9 s on 8 vCPUs (AMD EPYC).", "RPBE relaxation of an element's crystal in our DFT code (2 atoms): 10 s on 8 vCPUs (AMD EPYC).", "searches for lower electronic states, and single points in r²SCAN, PBEsol and RPBE, in our DFT code (108 atoms): 27 s on one H200."]}